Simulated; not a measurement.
{"formula": "Ba3In(BO3)3", "space_group": "R-3", "property": "electric field gradients and quadrupole couplings", "method": {"name": "r²SCAN", "program": "dft", "known_error": "In our tests on 74 crystals, 83 quadrupole couplings of various elements lay typically 10% from the measured ones, and within 25% four times in five, though small ones can be far off."}, "notes": ["The gradients are for atoms at rest. Vzz is the tensor's principal value of largest size. A coupling is the size of eQVzz/h, for the isotope's tabulated quadrupole moment Q (Stone, IAEA, INDC(NDS)-0833, 2021). A site's number counts its element's sites in the structure's order.", "Spin–orbit coupling is left out, which can move the gradients at and beside In. In our tests it moved some heavy elements' by next to nothing, and Bi's in Bi₂Se₃ by over half.", "The remaining notes are on the crystal's structure and ground state.", "The gap in r²SCAN is typically 20 to 30% too narrow, by our tests."], "caution": "Some of these results are doubtful; see the notes after them.", "values": {"sites": {"Ba": {"Vzz_1e21_V_per_m2": -8.86, "asymmetry": 0.51, "isotope": "137Ba", "quadrupole_coupling_size_MHz": 50.6, "highest_NQR_line_MHz": 26.4}, "In1": {"Vzz_1e21_V_per_m2": -4.21, "asymmetry": 0.0, "Vzz_axis": "along c", "isotope": "115In", "quadrupole_coupling_size_MHz": 78.6, "highest_NQR_line_MHz": 13.1}, "In2": {"Vzz_1e21_V_per_m2": 1.24, "asymmetry": 0.0, "Vzz_axis": "along c", "isotope": "115In", "quadrupole_coupling_size_MHz": 23.1, "highest_NQR_line_MHz": 3.84}, "B": {"Vzz_1e21_V_per_m2": 2.68, "asymmetry": 0.16, "isotope": "11B", "quadrupole_coupling_size_MHz": 2.63, "highest_NQR_line_MHz": 1.32}, "O1": {"Vzz_1e21_V_per_m2": -6.3, "asymmetry": 0.45, "isotope": "17O", "quadrupole_coupling_size_MHz": 3.9, "highest_NQR_line_MHz": 1.13}, "O2": {"Vzz_1e21_V_per_m2": -8.03, "asymmetry": 0.63, "isotope": "17O", "quadrupole_coupling_size_MHz": 4.97, "highest_NQR_line_MHz": 1.4}, "O3": {"Vzz_1e21_V_per_m2": -6.26, "asymmetry": 0.99, "isotope": "17O", "quadrupole_coupling_size_MHz": 3.88, "highest_NQR_line_MHz": 1.03}}}, "structure": {"cell": {"a": 12.781, "c": 9.401}, "sites": [["Ba", "18f", 0.0388, 0.4701, 0.3055], ["In", "3a", 0, 0, 0], ["In", "3b", 0, 0, 0.5], ["B", "18f", 0.0553, 0.1864, 0.235], ["O", "18f", 0.0114, 0.2579, 0.1866], ["O", "18f", 0.032, 0.8834, 0.1451], ["O", "18f", 0.0496, 0.1621, 0.3799]], "relaxed_in": "r²SCAN", "starting_structure": "a calculated one from the Materials Project"}, "ground_state": {"method": "r²SCAN", "program": "dft", "energy_above_hull_meV_per_atom": 0, "magnetic_order": "none"}, "notes_on_the_results": {"notes": ["By Löwdin's projections, In1's p orbital along the axis of Vzz holds 0.37 electrons, and the two across it 0.36 each on average; In2's p orbital along the axis of Vzz holds 0.36 electrons, and the two across it 0.41 each on average. These counts move charge from anions to cations, so they compare only between sites with like neighbours, and to about 0.03 electron. In our tests an imbalance of under 0.2 electron followed the gradient poorly.", "Where the asymmetry is near 1, Vzz's sign and axis say little."]}, "run_times": {"this_property": ["r²SCAN single point with electric field gradients (32 atoms, 100 k-points): 10 s on 16 vCPUs (AMD EPYC).", "r²SCAN single point (32 atoms, 100 k-points): 13 s on 16 vCPUs (AMD EPYC).", "Together these used 6.1 vCPU-minutes."]}}